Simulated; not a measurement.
{"formula": "Cr4Rh3Pt", "space_group": "Pmma", "property": "altermagnetism and spin splitting", "method": {"name": "r²SCAN", "program": "dft", "known_error": "Its classing of a given order agreed with a second analysis for all 137 antiferromagnets in our tests, so it is as sure as the calculated order and structure."}, "notes": ["The values leave out spin–orbit coupling.", "The remaining notes are on the crystal's structure and ground state.", "r²SCAN puts the magnetic metals Cr, Fe and Co too low in energy beside many of their compounds, so one that has been made can seem unstable, most of all where that element is among its competing phases.", "r²SCAN can give a metal moments that are too large, or that the real one lacks, and can choose the wrong order.", "r²SCAN's large moments on Cr made several metals' volumes over 5% too large in our tests."], "structure": {"cell": {"a": 8.714, "b": 5.463, "c": 4.635}, "sites": [["Cr", "4g", 0, 0.2484, 0], ["Cr", "4k", 0.25, 0.2468, 0.3495], ["Rh", "2c", 0, 0, 0.5], ["Rh", "2e", 0.25, 0, 0.8542], ["Rh", "2f", 0.25, 0.5, 0.8557], ["Pt", "2d", 0, 0.5, 0.5]], "relaxed_in": "r²SCAN", "starting_structure": "a calculated one from the Alexandria database"}, "values": {"is_altermagnet": false, "largest_spin_moment_within_a_sphere_μB": 2.97, "best_other_order_less_best_altermagnet_meV_per_magnetic_atom": -88}, "ground_state": {"method": "r²SCAN", "program": "dft", "energy_above_hull_meV_per_atom": 28, "magnetic_order": "antiferromagnetic"}, "notes_on_the_results": {"notes": ["In the calculated order, spins are opposed in all of the Cr2–Cr2 pairs at 2.70 Å and in all of the Cr1–Cr1 pairs at 2.71 Å. An element's sites are numbered as they come in the structure. The real crystal's pattern can be another.", "It isn't an altermagnet, since a translation takes one spin's atoms to the other's, which makes the two spins' bands the same at every k-point. Of the orders that were searched, the best altermagnet lies 88 meV per Cr higher. That compares the best order of each sort on the structure and k-points of the search's rougher runs, and so leaves out what each gains by relaxing."]}}